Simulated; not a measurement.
{"series": "Co adatoms on Mo(110), with a solute in a quarter of its top layer", "what_changes": "the solute", "about": "These values are gathered from the members' own records, and the series may have further members that aren't given here. A pair of members is compared in the methods that have both. The methods disagree on it if two put it in opposite orders, each by more than any stated margin, and it's otherwise too close to tell if one is within that margin. Signs are counted likewise. A percentage is null where the mean size is within the margin. Agreement between methods doesn't show that they're right.", "quantities": [{"quantity": "barrier for hopping, in the easiest direction, in eV", "methods_and_checks": [{"for": ["none"], "about": "Plane-wave PAW in the DFT code. Sites and paths were searched on a learned potential that was corrected to each member's first method, and were converged in every semilocal one, while any hybrid's values are single points. A barrier for hopping is the highest saddle on the lowest route that was found from the adatom's lowest site to a copy of it, less that site's energy. On flat faces, mostly of metals, r²SCAN+rVV10's barriers have a median error of 26% against 87 measurements, which misses our mark of 20%."}, {"for": ["Mg", "Al", "Si", "Ti", "Cr", "Mn", "Co", "Ni", "Cu", "Zn", "Ga", "Ge", "Zr", "Ru", "Pd", "Ag", "In", "Sn", "Sb", "Ta", "W", "Ir", "Pt", "Au", "Pb", "Bi"], "about": "Plane-wave PAW in the DFT code. Sites and paths were searched on a learned potential that was corrected to each member's first method, and were converged in every semilocal one, while any hybrid's values are single points. A barrier for hopping is the highest saddle on the lowest route that was found from the adatom's lowest site to a copy of it, less that site's energy. On flat faces, mostly of metals, r²SCAN+rVV10's barriers have a median error of 26% against 87 measurements, which misses our mark of 20%. No strained, capped, alloyed or partly covered metal was among them."}], "members": [{"member": "none", "note": "Its own record lists a doubt.", "r²SCAN+rVV10": 0.387, "PBEsol": 0.538, "RPBE": 0.442}, {"member": "Mg", "note": "Its own record lists a doubt.", "r²SCAN+rVV10": 1.021, "PBEsol": 1.333, "RPBE": 1.128}, {"member": "Al", "note": "Its own record lists a doubt.", "r²SCAN+rVV10": 0.607, "PBEsol": 0.813, "RPBE": 0.66}, {"member": "Si", "note": "Its own record lists a doubt.", "r²SCAN+rVV10": 0.684, "PBEsol": 0.787, "RPBE": 0.669}, {"member": "Ti", "note": "Its own record lists a doubt.", "r²SCAN+rVV10": 0.587, "PBEsol": 0.693, "RPBE": 0.633}, {"member": "Cr", "note": "Its own record lists a doubt.", "PBEsol": 0.805, "r²SCAN+rVV10": 0.399, "RPBE": 0.572}, {"member": "Mn", "note": "Its own record lists a doubt.", "PBEsol": 0.631, "r²SCAN+rVV10": 0.521, "RPBE": 0.473}, {"member": "Co", "PBEsol": 0.796, "r²SCAN+rVV10": 0.675, "RPBE": 0.629}, {"member": "Ni", "note": "Its own record lists a doubt.", "r²SCAN+rVV10": 0.761, "PBEsol": 0.667, "RPBE": 0.547}, {"member": "Cu", "note": "Its own record lists a doubt.", "r²SCAN+rVV10": 0.555, "PBEsol": 0.762, "RPBE": 0.655}, {"member": "Zn", "r²SCAN+rVV10": 0.638, "PBEsol": 0.905, "RPBE": 0.818}, {"member": "Ga", "r²SCAN+rVV10": 0.602, "PBEsol": 0.812, "RPBE": 0.713}, {"member": "Ge", "r²SCAN+rVV10": 0.545, "PBEsol": 0.648, "RPBE": 0.576}, {"member": "Zr", "note": "Its own record lists a doubt.", "r²SCAN+rVV10": 0.989, "PBEsol": 1.202, "RPBE": 1.043}, {"member": "Ru", "note": "Its own record lists a doubt.", "r²SCAN+rVV10": 0.583, "PBEsol": 0.607, "RPBE": 0.51}, {"member": "Pd", "note": "Its own record lists a doubt.", "r²SCAN+rVV10": 0.595, "PBEsol": 0.896, "RPBE": 0.813}, {"member": "Ag", "note": "Its own record lists a doubt.", "r²SCAN+rVV10": 0.854, "PBEsol": 1.267, "RPBE": 1.086}, {"member": "In", "r²SCAN+rVV10": 0.95, "PBEsol": 1.209, "RPBE": 1.056}, {"member": "Sn", "r²SCAN+rVV10": 0.892, "PBEsol": 1.099, "RPBE": 0.974}, {"member": "Sb", "note": "Its own record lists a doubt, and the adatom is only metastable on the surface. A rearranged structure has an adsorption energy of -5.22 eV in r²SCAN+rVV10.", "r²SCAN+rVV10": 0.825, "PBEsol": 0.949, "RPBE": 0.877}, {"member": "Ta", "note": "Its own record lists a doubt.", "r²SCAN+rVV10": 0.557, "PBEsol": 0.722, "RPBE": 0.611}, {"member": "W", "note": "Its own record lists a doubt.", "r²SCAN+rVV10": 0.513, "PBEsol": 0.646, "RPBE": 0.558}, {"member": "Ir", "r²SCAN+rVV10": 0.7, "PBEsol": 0.679, "RPBE": 0.585}, {"member": "Pt", "note": "Its own record lists a doubt.", "r²SCAN+rVV10": 0.652, "PBEsol": 0.816, "RPBE": 0.693}, {"member": "Au", "note": "Its own record lists a doubt.", "r²SCAN+rVV10": 0.791, "PBEsol": 1.098, "RPBE": 0.947}, {"member": "Pb", "note": "Its own record lists a doubt, and the adatom is only metastable on the surface. A rearranged structure has an adsorption energy of -4.99 eV in r²SCAN+rVV10.", "r²SCAN+rVV10": 0.967, "PBEsol": 1.175, "RPBE": 1.068}, {"member": "Bi", "note": "Its own record lists a doubt, and the adatom is only metastable on the surface. A rearranged structure has an adsorption energy of -5.32 eV in r²SCAN+rVV10.", "r²SCAN+rVV10": 0.934, "PBEsol": 1.19, "RPBE": 1.087}], "agreement": {"margin": 0.02, "all methods": {"on_each_member's_sign": {"agree": 27, "disagree": 0}, "on_each_pair's_order": {"agree": 256, "disagree": 57, "too_close_to_tell": 38}}, "PBEsol against r²SCAN+rVV10": {"on_each_member's_sign": {"agree": 27, "disagree": 0}, "on_each_pair's_order": {"agree": 264, "disagree": 48, "too_close_to_tell": 39}, "mean_difference": 0.184, "mean_absolute_difference_as_percent_of_the_mean_size": 27.6, "mean_absolute_difference_in_changes_between_members_as_percent_of_their_mean_size": 62.7}, "RPBE against r²SCAN+rVV10": {"on_each_member's_sign": {"agree": 27, "disagree": 0}, "on_each_pair's_order": {"agree": 269, "disagree": 46, "too_close_to_tell": 36}, "mean_difference": 0.0607, "mean_absolute_difference_as_percent_of_the_mean_size": 14.2, "mean_absolute_difference_in_changes_between_members_as_percent_of_their_mean_size": 53.8}}}, {"quantity": "adsorption energy, in eV", "methods_and_checks": ["Plane-wave PAW in the DFT code. Sites and paths were searched on a learned potential that was corrected to each member's first method, and were converged in every semilocal one, while any hybrid's values are single points. An adsorption energy is from the clean slab and the free atom, and is negative where the atom binds. Against 26 measured adsorption energies of metal atoms, nearly all on metals, r²SCAN+rVV10's median error is 26% (0.53 eV; always guessing the measured median gives 15%), and it binds too strongly in 21. That misses our mark of 10%."], "members": [{"member": "none", "note": "Its own record lists a doubt.", "r²SCAN+rVV10": -4.222, "PBEsol": -5.231, "RPBE": -3.942}, {"member": "Mg", "note": "Its own record lists a doubt.", "r²SCAN+rVV10": -4.348, "PBEsol": -5.283, "RPBE": -4.037}, {"member": "Al", "note": "Its own record lists a doubt.", "r²SCAN+rVV10": -4.106, "PBEsol": -5.048, "RPBE": -3.78}, {"member": "Si", "note": "Its own record lists a doubt.", "r²SCAN+rVV10": -4.111, "PBEsol": -5.098, "RPBE": -3.796}, {"member": "Ti", "note": "Its own record lists a doubt.", "r²SCAN+rVV10": -4.307, "PBEsol": -5.225, "RPBE": -3.986}, {"member": "Cr", "note": "Its own record lists a doubt.", "PBEsol": -5.406, "r²SCAN+rVV10": -4.217, "RPBE": -4.04}, {"member": "Mn", "note": "Its own record lists a doubt.", "PBEsol": -5.254, "r²SCAN+rVV10": -4.141, "RPBE": -3.874}, {"member": "Co", "PBEsol": -5.347, "r²SCAN+rVV10": -4.381, "RPBE": -3.997}, {"member": "Ni", "note": "Its own record lists a doubt.", "r²SCAN+rVV10": -4.407, "PBEsol": -5.229, "RPBE": -3.917}, {"member": "Cu", "note": "Its own record lists a doubt.", "r²SCAN+rVV10": -4.204, "PBEsol": -5.102, "RPBE": -3.796}, {"member": "Zn", "r²SCAN+rVV10": -4.098, "PBEsol": -5.052, "RPBE": -3.804}, {"member": "Ga", "r²SCAN+rVV10": -3.968, "PBEsol": -4.913, "RPBE": -3.643}, {"member": "Ge", "r²SCAN+rVV10": -3.783, "PBEsol": -4.732, "RPBE": -3.451}, {"member": "Zr", "note": "Its own record lists a doubt.", "r²SCAN+rVV10": -4.397, "PBEsol": -5.308, "RPBE": -4.06}, {"member": "Ru", "note": "Its own record lists a doubt.", "r²SCAN+rVV10": -4.302, "PBEsol": -5.201, "RPBE": -3.915}, {"member": "Pd", "note": "Its own record lists a doubt.", "r²SCAN+rVV10": -4.169, "PBEsol": -5.121, "RPBE": -3.856}, {"member": "Ag", "note": "Its own record lists a doubt.", "r²SCAN+rVV10": -4.226, "PBEsol": -5.223, "RPBE": -3.949}, {"member": "In", "r²SCAN+rVV10": -4.051, "PBEsol": -4.959, "RPBE": -3.704}, {"member": "Sn", "r²SCAN+rVV10": -3.764, "PBEsol": -4.695, "RPBE": -3.442}, {"member": "Sb", "note": "Its own record lists a doubt, and the adatom is only metastable on the surface. A rearranged structure has an adsorption energy of -5.22 eV in r²SCAN+rVV10.", "r²SCAN+rVV10": -3.52, "PBEsol": -4.492, "RPBE": -3.253}, {"member": "Ta", "note": "Its own record lists a doubt.", "r²SCAN+rVV10": -4.329, "PBEsol": -5.252, "RPBE": -3.997}, {"member": "W", "note": "Its own record lists a doubt.", "r²SCAN+rVV10": -4.349, "PBEsol": -5.34, "RPBE": -4.059}, {"member": "Ir", "r²SCAN+rVV10": -4.347, "PBEsol": -5.235, "RPBE": -3.936}, {"member": "Pt", "note": "Its own record lists a doubt.", "r²SCAN+rVV10": -4.276, "PBEsol": -5.198, "RPBE": -3.89}, {"member": "Au", "note": "Its own record lists a doubt.", "r²SCAN+rVV10": -4.199, "PBEsol": -5.18, "RPBE": -3.899}, {"member": "Pb", "note": "Its own record lists a doubt, and the adatom is only metastable on the surface. A rearranged structure has an adsorption energy of -4.99 eV in r²SCAN+rVV10.", "r²SCAN+rVV10": -3.696, "PBEsol": -4.659, "RPBE": -3.403}, {"member": "Bi", "note": "Its own record lists a doubt, and the adatom is only metastable on the surface. A rearranged structure has an adsorption energy of -5.32 eV in r²SCAN+rVV10.", "r²SCAN+rVV10": -3.457, "PBEsol": -4.45, "RPBE": -3.181}], "agreement": {"margin": 0.02, "all methods": {"on_each_member's_sign": {"agree": 27, "disagree": 0}, "on_each_pair's_order": {"agree": 278, "disagree": 36, "too_close_to_tell": 37}}, "PBEsol against r²SCAN+rVV10": {"on_each_member's_sign": {"agree": 27, "disagree": 0}, "on_each_pair's_order": {"agree": 287, "disagree": 28, "too_close_to_tell": 36}, "mean_difference": -0.958, "mean_absolute_difference_as_percent_of_the_mean_size": 23.2, "mean_absolute_difference_in_changes_between_members_as_percent_of_their_mean_size": 25.0}, "RPBE against r²SCAN+rVV10": {"on_each_member's_sign": {"agree": 27, "disagree": 0}, "on_each_pair's_order": {"agree": 289, "disagree": 23, "too_close_to_tell": 39}, "mean_difference": 0.325, "mean_absolute_difference_as_percent_of_the_mean_size": 7.9, "mean_absolute_difference_in_changes_between_members_as_percent_of_their_mean_size": 22.8}}}, {"quantity": "barrier for exchange with a surface atom, in eV", "methods_and_checks": ["Plane-wave PAW in the DFT code. Sites and paths were searched on a learned potential that was corrected to each member's first method, and were converged in every semilocal one, while any hybrid's values are single points. In an exchange the adatom takes a surface atom's place, and that atom becomes the adatom. On flat faces, mostly of metals, r²SCAN+rVV10's barriers have a median error of 26% against 87 measurements, which misses our mark of 20%. No strained, capped, alloyed or partly covered metal was among them."], "members": [{"member": "Si", "note": "Its own record lists a doubt.", "r²SCAN+rVV10": 0.755, "PBEsol": 0.647, "RPBE": 0.642}, {"member": "Cr", "note": "Its own record lists a doubt.", "PBEsol": 1.103, "r²SCAN+rVV10": 1.81, "RPBE": 1.422}, {"member": "Mn", "note": "Its own record lists a doubt.", "PBEsol": 0.934}, {"member": "Co", "PBEsol": 0.506, "r²SCAN+rVV10": 1.317, "RPBE": 0.886}, {"member": "Ni", "note": "Its own record lists a doubt.", "r²SCAN+rVV10": 1.02, "PBEsol": 0.708, "RPBE": 0.873}, {"member": "Cu", "note": "Its own record lists a doubt.", "r²SCAN+rVV10": 0.97, "PBEsol": 0.798, "RPBE": 0.781}, {"member": "Zn", "r²SCAN+rVV10": 0.788, "PBEsol": 0.744, "RPBE": 0.762}, {"member": "Ga", "r²SCAN+rVV10": 0.83, "PBEsol": 0.65, "RPBE": 0.743}, {"member": "Ge", "r²SCAN+rVV10": 0.479, "PBEsol": 0.346, "RPBE": 0.394}, {"member": "Pd", "note": "Its own record lists a doubt.", "r²SCAN+rVV10": 0.733, "PBEsol": 0.776, "RPBE": 0.65}, {"member": "Ag", "note": "Its own record lists a doubt.", "r²SCAN+rVV10": 1.382, "PBEsol": 1.441, "RPBE": 1.14}, {"member": "Sb", "note": "Its own record lists a doubt, and the adatom is only metastable on the surface. A rearranged structure has an adsorption energy of -5.22 eV in r²SCAN+rVV10.", "RPBE": 0.244}, {"member": "Pt", "note": "Its own record lists a doubt.", "r²SCAN+rVV10": 0.913, "PBEsol": 0.892, "RPBE": 0.715}, {"member": "Au", "note": "Its own record lists a doubt.", "r²SCAN+rVV10": 0.555, "PBEsol": 0.654, "RPBE": 0.549}, {"member": "Pb", "note": "Its own record lists a doubt, and the adatom is only metastable on the surface. A rearranged structure has an adsorption energy of -4.99 eV in r²SCAN+rVV10.", "r²SCAN+rVV10": 1.519, "PBEsol": 1.091}], "agreement": {"margin": 0.02, "all methods": {"on_each_member's_sign": {"agree": 13, "disagree": 0}, "on_each_pair's_order": {"agree": 52, "disagree": 21, "too_close_to_tell": 5}}, "r²SCAN+rVV10 against PBEsol": {"on_each_member's_sign": {"agree": 13, "disagree": 0}, "on_each_pair's_order": {"agree": 55, "disagree": 19, "too_close_to_tell": 4}, "mean_difference": 0.209, "mean_absolute_difference_as_percent_of_the_mean_size": 30.1, "mean_absolute_difference_in_changes_between_members_as_percent_of_their_mean_size": 99.8}, "RPBE against PBEsol": {"on_each_member's_sign": {"agree": 12, "disagree": 0}, "on_each_pair's_order": {"agree": 42, "disagree": 17, "too_close_to_tell": 7}, "mean_difference": 0.0243, "mean_absolute_difference_as_percent_of_the_mean_size": 18.9, "mean_absolute_difference_in_changes_between_members_as_percent_of_their_mean_size": 75.0}}}]}